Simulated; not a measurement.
{"formula": "AuAt", "space_group": "C2/m", "property": "spin–orbit splittings at the band edges", "method": {"name": "r²SCAN with spin–orbit coupling", "program": "our DFT code", "known_error": "In our tests on 11 semiconductors with no atom heavier than tellurium, r²SCAN's split-off energies were typically 5% under the measured ones (in Carrier and Wei, arXiv:cond-mat/0403409), while its gaps are usually too narrow, and its spin splittings have had only one test against measurement (Sakano et al., arXiv:1205.3005)."}, "notes": ["The bands, and so the gap, were made self-consistent with spin–orbit coupling, with no atom moved.", "The crystal has an inversion, which with time reversal keeps every level twofold, so no band's spins are split.", "Coordinates of k are in the reciprocal axes of the conventional cell.", "The remaining notes are on the crystal's structure and ground state.", "Nearly all the compounds of At from which the hull is built are copies of like elements' compounds, so a missing competing phase is likelier than usual.", "Spin–orbit coupling, left out unless a result names it, is strong in At. In our r²SCAN tests it raised four astatides' formation energies by 0.2 eV per At atom, lowered KAtF₄'s by as much, and narrowed the astatides' gaps by up to 0.9 eV."], "caution": "The crystal's structure or ground state is in some doubt; see the notes after the results.", "structure": {"cell": {"a": 7.601, "b": 5.6, "c": 6.868, "beta": 99.1}, "sites": [["Au", "2a", 0, 0, 0], ["Au", "2b", 0, 0.5, 0], ["At", "4i", 0.2087, 0, 0.7129]], "relaxed_in": "r²SCAN+rVV10", "starting_structure": "a guess, made by putting other elements into another crystal's structure, with its cell estimated from like compounds, by learned potentials and a fit to DFT's volumes"}, "values": {"r²SCAN_gap_without_the_coupling_eV": 0.66, "r²SCAN_gap_with_the_coupling_eV": 0.59, "valence_top_at": "zone-boundary point k = (0, 0, 0.5)", "conduction_bottom_at": "Γ", "valence_spin_splitting_meV": 0, "valence_spin_splitting_coefficient_α_eV_Å": 0, "conduction_spin_splitting_meV": 0, "conduction_spin_splitting_coefficient_α_eV_Å": 0}, "ground_state": {"method": "r²SCAN+rVV10", "program": "our DFT code", "energy_above_hull_meV_per_atom": 103, "magnetic_order": "none"}, "repeats": [{"of": "a study of the band edges with spin–orbit coupling", "report": ["VASP calculated the crystal again in r²SCAN with spin–orbit coupling, self-consistently and with no atom moved. VASP's levels were taken at the k-points of our DFT code's edges. The bands without the coupling are our DFT code's.", "Band gap with the coupling: 0.62 eV, indirect, from the zone-boundary point k = (0, 0, 0.5) to Γ. Here k is in the reciprocal axes of the conventional cell.", "Without the coupling, neither edge is a threefold level that lies clear of the other bands, so no split-off energy is given.", "The crystal has an inversion, which with time reversal keeps every level twofold, so no band's spins are split."]}], "notes_on_the_results": {"notes": ["Without the coupling, neither edge is a threefold level that lies clear of the other bands, so no split-off energy is given.", "The remaining notes are on the crystal's structure and ground state.", "Another structure of this formula, one built by analogy with a form of AuBr, in space group P4_2/ncm, lies 18 meV per atom below the crystal.", "At its size, the gap in r²SCAN+rVV10 is typically 20 to 40% too narrow, by our tests, and can be under half the real one."]}, "run_times": {"this_property": ["Our DFT code, r²SCAN single point, 2 runs (4 atoms): 10 s (75 k-points) and 25 s (294 k-points) on 4 vCPUs (Intel Xeon).", "Our DFT code, r²SCAN single point with band energies, 3 runs (4 atoms, 192 k-points): from 18 s (bands at 20 k-points) to 48 s (bands at 235 k-points) on 4 vCPUs (Intel Xeon), summing to 90 s.", "Our DFT code, r²SCAN+SOC single point with band energies (4 atoms, 108 k-points, with a search for the band edges over many further k-points): 1.9 min on 16 vCPUs (Intel Xeon).", "Together these used 39 vCPU-minutes."]}}